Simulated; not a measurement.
{"formula": "CdPuF5", "space_group": "C2/c", "property": "band gap", "method": {"name": "HSE06, without phonons or spin–orbit coupling", "program": "dft", "known_error": "We have no test on such magnets, and in our tests on four magnetic dioxides of actinides HSE06 missed the measured gap by 0.3 eV on average."}, "notes": ["Spin–orbit coupling, which is left out, splits a partly filled f shell, and may change this gap markedly.", "The remaining notes are on the crystal's structure and ground state.", "A partly filled 5f shell has several states in r²SCAN, and a calculation can end in one that is up to 0.1 eV per atom above the lowest, with another gap and another ranking of the magnetic orders.", "r²SCAN puts the filled 5f levels of plutonium too high and the empty ones too low, so the real gap may be much wider than r²SCAN's, as it was by 1.5 to 2 eV in our tests of three dioxides.", "r²SCAN can choose the wrong magnetic order, or give one to a crystal that really has none."], "caution": "The crystal's structure or ground state is in some doubt; see the notes after the results.", "structure": {"cell": {"a": 9.637, "b": 7.137, "c": 8.069, "beta": 114.35}, "sites": [["Cd", "4a", 0, 0, 0], ["Pu", "4e", 0, 0.4563, 0.25], ["F", "4e", 0, 0.1231, 0.25], ["F", "8f", 0.0083, 0.319, 0.9701], ["F", "8f", 0.2467, 0.0239, 0.6296]], "relaxed_in": "r²SCAN", "starting_structure": "a calculated one from the Alexandria database"}, "values": {"band_gap_eV": 3.12, "gap_type": "direct", "valence_top_at": "Γ", "conduction_bottom_at": "Γ", "least_direct_gap_eV": 3.12, "band_gap_with_spin_orbit_eV": null}, "ground_state": {"method": "r²SCAN", "program": "dft", "energy_above_hull_meV_per_atom": 125, "band_gap_eV": 1.14, "band_gap_with_spin_orbit_eV": 0.83, "magnetic_order": "ferromagnetic", "kind_of_order_is_decided_in_this_method": false}, "notes_on_the_results": {"notes": ["Both edges belong to the majority spin.", "HSE06 with spin–orbit coupling isn't set up here for magnets. The change that the coupling makes in r²SCAN would leave a gap of 2.81 eV, but what it does to this partly filled shell there needn't hold in HSE06.", "The remaining notes are on the crystal's structure and ground state.", "The ground state's moments on plutonium are the spins alone, without the orbital moments that spin–orbit coupling brings. The real moments on plutonium, and their order, may be quite different, or they may vanish.", "The magnetic order is undecided, since the lowest states are too close to rank with confidence.", "The gap depends on the order: in r²SCAN and on the same k-points, another state, with opposed spins and no net moment, has a gap that is 0.08 eV wider.", "A run with spin–orbit coupling can settle in several states, so it was started both afresh and from the saved density of a run without the coupling. The start from the density gives the values with the coupling, since it ended 127 meV per Pu atom below the fresh start, which had a gap of 0.80 eV. These starts can't rule out a still lower state. Each run that read the density was on the DFT code, and its time includes a repeat of the run that saved it."]}, "run_times": {"this_property": ["HSE06 single point with band energies, 2 runs (14 atoms, 45 k-points, bands at 6 k-points, spin-polarised): 4.7 to 6.8 min each on 16 vCPUs (Intel Xeon).", "PBEsol+U single point, 2 runs (14 atoms, 12 k-points, spin-polarised): 20 to 27 s each on 4 vCPUs (Intel Xeon).", "PBEsol+U search for the lowest filling of the orbitals (14 atoms, 12 k-points, spin-polarised, light settings): 85 s on 4 vCPUs (Intel Xeon).", "Together these used 3.2 vCPU-hours."]}}